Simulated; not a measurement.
{"formula": "IrO3", "space_group": "P6_322", "property": "band gap", "method": {"name": "HSE06, without phonons or spin–orbit coupling", "program": "dft", "known_error": "In our tests HSE06 closed several narrow gaps, of up to 0.3 eV, and an optical one of 0.75 eV. A zero can also be false where the real crystal has a lower symmetry."}, "notes": ["The calculation keeps the crystal's symmetry, so it could miss a gap that needs orbitals or charges to order, or atoms to pair."], "values": {"band_gap_eV": 0.0, "band_gap_with_spin_orbit_eV": null}, "structure": {"cell": {"a": 4.719, "c": 4.338}, "sites": [["Ir", "2c", "1/3", "2/3", 0.25], ["O", "6g", 0.3378, 0, 0]], "relaxed_in": "r²SCAN", "starting_structure": "a calculated one from the Alexandria database"}, "ground_state": {"method": "r²SCAN", "program": "dft", "energy_above_hull_meV_per_atom": 106, "band_gap_eV": 0.0, "band_gap_with_spin_orbit_eV": 0.0, "magnetic_order": "none"}, "notes_on_the_results": {"notes": ["HSE06 with spin–orbit coupling wasn't run, since so plain a metal would have no gap with it either."]}, "run_times": {"this_property": ["HSE06 single point with band energies (8 atoms, 6×6×6 k-mesh, bands at 3 k-points): 25 s on 16 vCPUs (AMD EPYC).", "HSE06 single point (8 atoms, 6×6×6 k-mesh): 13 s on 16 vCPUs (AMD EPYC).", "Together these used 10 vCPU-minutes."]}}